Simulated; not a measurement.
{"formula": "La2Pd4AgZn3", "space_group": "P-4m2", "property": "orbital make-up of the electronic states", "method": {"name": "r²SCAN, with Löwdin's projections of the states", "program": "our DFT code", "known_error": "In our tests on 61 crystals, our DFT code and VASP agreed within 0.05 eV on a centre and 1 point on a share nine times in ten, but another choice of orbitals often changes a share by 10 to 60% of itself, and typically moves a centre by 0.1 eV, or by 0.3 for an early metal's d and 0.7 for a metal's p."}, "notes": ["Our DFT code projects the states on free atoms' orbitals, made orthogonal by Löwdin's method, and our own script averages over energy, so counts and shares are approximate.", "A shell's centre is the mean energy of the middle 80% of its filled states, over all its element's atoms, and its marks are the means around their 10% and 90% points. Its count includes its share of the bonds, so a formally empty shell has one too.", "In our tests against measurement (in arXiv:1505.05245 and arXiv:2007.11150), r²SCAN put the d states of Zn and Cd 1.6 to 3.2 eV too high.", "Energies are from the Fermi level, and states are counted down to −12 eV, or −17 for La 5d and Zn 3d. A shell may have gaps between its marks, so its centre is a mean and needn't be a level. Weight in a distant band can pull a mark far out, and the centre too.", "Densities of states are of both spins, and are converged to about 5%, except beside narrow peaks and in dips. Those at the Fermi level are averaged over about 0.1 eV, so beside a steep edge they take in its tail.", "The d shell of La is wide enough to take in part of the neighbours' states, so its weight in the filled states and at the Fermi level can be too high.", "The f shell of La is empty in the free atom, so its count is mixed in from other states, and its weight in the filled states and at the Fermi level depends much on the projection."], "caution": "Some of these results are doubtful; see the notes after them.", "structure": {"cell": {"a": 4.18, "c": 11.215}, "sites": [["La", "2g", 0, 0.5, 0.2466], ["Pd", "1a", 0, 0, 0], ["Pd", "1b", 0.5, 0.5, 0], ["Pd", "2g", 0, 0.5, 0.6522], ["Ag", "1c", 0.5, 0.5, 0.5], ["Zn", "1d", 0, 0, 0.5], ["Zn", "2g", 0, 0.5, 0.8752]], "relaxed_in": "r²SCAN", "starting_structure": "a calculated one from the Alexandria database"}, "values": {"filled_shells": {"La 5d": {"electrons_per_atom": 2.2, "centre_eV": -2.51, "lower_mark_eV": -5.6, "upper_mark_eV": -0.2}, "La 4f": {"electrons_per_atom": 0.2, "centre_eV": -2.06, "lower_mark_eV": -4.6, "upper_mark_eV": -0.2}, "Pd 4d": {"electrons_per_atom": 9.4, "centre_eV": -3.12, "lower_mark_eV": -4.7, "upper_mark_eV": -2.1}, "Ag 4d": {"electrons_per_atom": 9.8, "centre_eV": -4.98, "lower_mark_eV": -5.6, "upper_mark_eV": -3.0}, "Zn 3d": {"electrons_per_atom": 10.0, "centre_eV": -7.33, "lower_mark_eV": -7.4, "upper_mark_eV": -7.0}}, "states_at_the_fermi_level_per_eV_per_atom": 0.45, "mean_states_per_eV_per_atom_in_ranges_from_the_fermi_level": {"−1.5 to 0 eV": 0.37, "−0.3 to 0 eV": 0.47, "0 to 0.3 eV": 0.45, "0 to 1.5 eV": 0.67}, "shares_at_the_fermi_level_percent": {"La 5d": 40, "Pd 4d": 13, "La 4f": 4, "Ag 4d": 1, "Zn 3d": 1, "the rest": 41}, "states_at_the_fermi_level_per_eV_per_atom_of_its_element": {"La 5d": 0.91, "La 4f": 0.091, "Pd 4d": 0.15, "Ag 4d": 0.045, "Zn 3d": 0.009}}, "ground_state": {"method": "r²SCAN", "program": "our DFT code", "energy_above_hull_meV_per_atom": 49, "magnetic_order": "none"}, "notes_on_the_results": {"notes": ["Within 1.5 eV of the Fermi level the density of states, per eV and atom and averaged over about 0.1 eV, is highest (0.87) at the upper end of that range. Within 1.5 eV of the Fermi level it is lowest (0.26) at −0.50 eV.", "The rest of the states lies in shells that aren't named, such as most elements' outer s, or in no orbital, as between the atoms. At the Fermi level it is so large that the named shells are a poor description. Most metals' empty p shells aren't projected on, so their neighbours' counts and shares take in part of that weight."]}, "run_times": {"this_property": ["Our DFT code, r²SCAN single point with density of states (10 atoms, 324 k-points, 1,536-point k-mesh for the density of states): 41 s on 16 vCPUs (AMD EPYC)."]}}